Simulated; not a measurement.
{"formula": "KWF6", "space_group": "Immm", "property": "magnetic ground state among collinear orders", "method": {"name": "r²SCAN+U (U = 3 eV on W)", "program": "dft", "known_error": "On oxides and halides with a U in our tests, it told rightly whether a magnet has a net moment or is an antiferromagnet in 158 of 184, missed measured ordered moments by 0.3 μB on average, and gave an order to 10 of 11 that really have none. Its competing phases and elements may have used any of our builds. Put on one zero, their energies agreed within 0.13 meV per atom in nine of ten, but about one magnetic run in fifty ended in another state."}, "notes": ["The moments are spins alone, and a site's is that within a sphere whose radius is about 0.4 of its atom's shortest bond. That holds only a third to three quarters of a 4d or 5d ion's spin.", "A label such as F1 counts that element's sites, in the structure's order.", "The values with spin–orbit coupling rest on a further run, with no atom moved and the spins started along c. All the others leave it out.", "The gap in r²SCAN+U may be too narrow, but a U on Mo or W can also open a gap in a crystal that is really a metal.", "The magnetic orders were compared without spin–orbit coupling, which is strong on W, and can change which is lowest.", "A U can give moments to a compound with one d electron that really has none, as it does the metal SrVO₃, and VO₂, whose ions really pair.", "With a U, an order of the d orbitals can distort a crystal far more than it really does."], "caution": "Some of these results are doubtful; see the notes after them.", "structure": {"cell": {"a": 6.295, "b": 6.567, "c": 9.064}, "sites": [["K", "2a", 0, 0, 0], ["W", "2c", 0.5, 0.5, 0], ["F", "4i", 0, 0, 0.288], ["F", "8n", 0.2938, 0.2905, 0]], "relaxed_in": "r²SCAN+U (U = 3 eV on W)", "starting_structure": "a calculated one, made by putting other elements into a structure from the Materials Project or the Crystallography Open Database and relaxing it with the learned potential PET-OMat"}, "values": {"magnetic_order": "ferromagnetic", "kind_of_order_is_decided_in_this_method": false, "net_moment_μB_per_formula_unit": 1.0, "magnetisation_T": 0.062, "site_moments_μB": {"W": 0.45, "F1": 0.04}, "with_spin_orbit": {"sizes_of_spin_moments_μB": {"W": 0.43}, "net_spin_moment_μB_per_formula_unit": 0.96}, "without_it_on_the_same_k_points": {"sizes_of_spin_moments_μB": {"W": 0.45}, "net_spin_moment_μB_per_formula_unit": 1.0}}, "ground_state": {"method": "r²SCAN+U", "program": "dft", "energy_above_hull_meV_per_atom": 20}, "notes_on_the_results": {"notes": ["The lowest orders that were compared lie within 1 meV per magnetic atom of each other, so in this method the crystal would order only below about 10 K, if at all, unless other pairs of spins couple more strongly.", "The crystal's relaxation began in space group Fm-3m with 8 atoms in the primitive cell, and didn't keep that symmetry.", "The crystal lies 20 meV per atom above another structure of this formula, one built by analogy with a form of KCrF₆, in space group P-1.", "The magnetic order is undecided, since the lowest states are too close to rank with confidence. One of them has opposed spins and no net moment, and the values are for another.", "This is the lowest state found from six collinear starts. With the full k-points, and relaxed only where that promised a gain, the best other state, in which the share of W–W pairs that are opposed is none at 6.30 Å, all at 6.42 Å and none at 6.57 Å, lies within 0.1 meV per W of it.", "The electrons with a U may settle in several states, and this is the lowest that a search found in this cell. The orbitals with a U have less symmetry than the starting structure, and the atoms were free to follow. A run that starts from free atoms' orbitals, with high parallel spins, ends instead in a metal. That lies 82 meV per atom above the lowest state that a search of the orbitals finds, with both on a starting guess that a learned potential had relaxed and DFT hadn't."]}}